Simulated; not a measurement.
{"formula": "NaYCoWO6", "space_group": "P2_1", "property": "refractive index and optical absorption", "method": {"name": "r²SCAN+U by independent particles, moved to HSE06's gap, without excitons, local fields, phonons or spin–orbit coupling", "program": "dft", "known_error": "We have no test on magnets, and in our tests on 54 other crystals with direct gaps over 1.2 eV, it missed the refractive index measured below the gap by 3% on average."}, "notes": ["In a magnet one shift for all transitions is crude, and those within an ion's own shell, which colour many such crystals, are missing. If p, d or f levels of W form a band edge, spin–orbit coupling mixes them, which can brighten a weak or forbidden transition, though not one that parity forbids, and can shrink the spread between polarisations.", "Spin–orbit coupling, which is left out, narrows the band gap by an estimated 0.06 eV, and may move the onsets by as much.", "The onsets share the error of HSE06's gap. In our tests on 44 magnetic insulators of 3d metals, HSE06 missed the measured gap, mostly an edge of absorption, by 0.7 eV on average, and was usually too wide.", "The remaining notes are on the crystal's structure and ground state.", "In our tests on oxides, the gap in r²SCAN with a U missed measured ones by 0.5 eV on average, and was about as often too wide as too narrow.", "r²SCAN+U can choose the wrong magnetic order, or give one to a crystal that really has none."], "structure": {"cell": {"a": 5.344, "b": 5.535, "c": 7.78, "beta": 90.23}, "sites": [["Na", "2a", 0.2461, 0, 0.0012], ["Y", "2a", 0.2656, 0.105, 0.5007], ["Co", "2a", 0.2496, 0.5453, 0.7508], ["W", "2a", 0.2393, 0.5398, 0.235], ["O", "2a", 0.0542, 0.2174, 0.7796], ["O", "2a", 0.0787, 0.2407, 0.214], ["O", "2a", 0.1418, 0.5025, 0.4945], ["O", "2a", 0.3312, 0.5733, 0.0118], ["O", "2a", 0.4364, 0.8172, 0.3166], ["O", "2a", 0.4668, 0.846, 0.6861]], "relaxed_in": "r²SCAN+U (U = 2.3 eV on Co and 3 eV on W)", "starting_structure": "a calculated one from the Open Quantum Materials Database"}, "values": {"refractive_index_at_long_wavelengths": 2.12, "electronic_permittivity": 4.48, "refractive_index_at_589_nm": 2.18, "refractive_index_at_589_nm_by_polarisation": {"nearly perpendicular to the ab plane": 2.15, "at 9° from a": 2.19, "along b": 2.22}, "birefringence_at_long_wavelengths": 0.06, "birefringence_at_589_nm": 0.073, "abbe_number": 22, "onset_of_direct_absorption_at_1_per_μm_eV": 3.89, "onset_above_band_gap_eV": 0.19, "onset_of_direct_absorption_at_10_per_μm_eV": 4.28, "direct_absorption_at_589_nm_per_μm": 0, "efficiency_of_an_ideal_solar_cell_0.5_μm_thick_by_direct_absorption_percent": 0.2}, "ground_state": {"method": "r²SCAN+U", "program": "dft", "energy_above_hull_meV_per_atom": 1, "magnetic_order": "antiferromagnetic"}, "notes_on_the_results": {"notes": ["Every transition is moved up by 0.81 eV, which makes the least direct gap 3.76 eV, as in HSE06. The band gap in HSE06 is 3.70 eV, and without phonons nothing is absorbed between the two.", "The transition across r²SCAN+U's least direct gap is forbidden or nearly so: its Kane energy 2|p|²/m is under 0.01 eV. The first transition at that point whose mean Kane energy is 1 eV or more lies 1.88 eV higher.", "Some polarisation reaches 1 per μm at 3.79 eV, and at 4.00 eV all of them do, a spread of 0.21 eV. The first polarisation lies along b and the last at 42° from c, 90° apart.", "Up to 11 eV, the mean ε₂, smoothed, has peaks of 2.8 at 4.7 eV, 5.8 at 6.0 eV and 4.9 at 10.2 eV."]}, "run_times": {"this_property": ["HSE06 single point with band energies (40 atoms, 16 k-points, bands at 1 k-point, spin-polarised): 3.1 min on 32 vCPUs (AMD EPYC).", "r²SCAN+U single point with independent-particle optics, 2 runs (40 atoms, 96 k-points, spin-polarised): 5.5 min (1 k-point for the optics, 119 empty bands) and 54 min (166 empty bands) on 16 vCPUs (AMD EPYC).", "Together these used 17 vCPU-hours."]}}